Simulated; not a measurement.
{"formula": "ScMo2Al", "space_group": "F-43m", "property": "band gap", "method": {"name": "HSE06, without phonons or spin–orbit coupling", "program": "dft", "known_error": "In our tests HSE06 closed several narrow gaps, of up to 0.3 eV, and an optical one of 0.75 eV. A zero can also be false where the real crystal has a lower symmetry."}, "caution": "The crystal's structure or ground state is in some doubt; see the notes after the results.", "structure": {"cell": {"a": 6.414}, "sites": [["Sc", "4a", 0, 0, 0], ["Mo", "4b", 0.5, 0.5, 0.5], ["Mo", "4c", 0.25, 0.25, 0.25], ["Al", "4d", 0.75, 0.75, 0.75]], "relaxed_in": "r²SCAN", "starting_structure": "a calculated one from the Open Quantum Materials Database"}, "values": {"band_gap_eV": 0.0}, "ground_state": {"method": "r²SCAN", "program": "dft", "energy_above_hull_meV_per_atom": 70, "band_gap_eV": 0.0, "magnetic_order": "none"}, "notes_on_the_results": {"notes": ["The bands touch, cross or nearly do, so any gap is under 0.05 eV.", "The band edges aren't followed once the gap has closed, so how far the bands overlap or have crossed is unknown.", "The remaining notes are on the crystal's structure and ground state.", "The ground state's bands, in r²SCAN, touch or overlap only slightly, and that functional can close a real gap."]}, "run_times": {"this_property": ["HSE06 single point with band energies, 3 runs (4 atoms, 6×6×6 k-mesh): from 9 s (bands at 14 k-points) to 17 s (bands at 3 k-points) on 16 vCPUs, summing to 37 s."]}}